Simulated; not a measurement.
{"formula": "Ca3AsCl3", "space_group": "Pm-3m", "property": "lattice thermal conductivity", "of": {"temperature_K": 600}, "method": {"name": "the phonons' Boltzmann equation with three-phonon, four-phonon and isotope scattering, and wave-like tunnelling between branches, on forces from r²SCAN+rVV10", "program": "The DFT code, phono3py 4.13 and FourPhonon 1.3, with our own scripts for the force constants", "known_error": "In our test of r²SCAN near 300 K on 7 crystals with such strongly damped phonons, it was typically a factor of 1.4 from the measured value, and mostly too low."}, "notes": ["The crystal is taken as perfectly ordered, and any mixing of its elements on one kind of site, as in a solid solution, would usually lower the conductivity, and greatly if their masses differ widely.", "The conductivity is a mean over directions, for the perfect lattice as it is at 0 K, whether or not that survives to this temperature.", "The force constants were fitted to the forces in 70 randomly displaced supercells, with Born charges found by perturbation theory with r²SCAN.", "The strongest bonds set the cubic forces' share, which says little of a loosely held atom.", "The carriers' medians are weighted by the heat that each mode carries, and that of the free path needn't be the product of the other two. These medians follow whichever modes still carry the heat, so more scattering can raise them.", "Branches are counted from the lowest at each wavevector.", "The phonons' mesh has 1,331 wavevectors, and a listed mode's share of the heat is that of all its equivalent wavevectors together. The modes nearest Γ also stand for the longer waves that the mesh misses, so their shares, and those of the lowest frequencies, depend on the mesh. The four-phonon rates are sampled at random, so the lifetime and share of a mode that is scattered mostly that way can be far off.", "Tunnelling between branches is in the conductivity, and is left out of the shares of the heat and of the medians.", "Wavevectors q are in the reciprocal axes of the conventional cell.", "The remaining notes are on the crystal's structure and ground state.", "The gap in r²SCAN+rVV10 is typically 20 to 30% too narrow, by our tests."], "caution": "Some of these results are doubtful; see the notes after them.", "structure": {"cell": {"a": 5.716}, "sites": [["Ca", "3c", 0, 0.5, 0.5], ["As", "1b", 0.5, 0.5, 0.5], ["Cl", "3d", 0.5, 0, 0]], "relaxed_in": "r²SCAN+rVV10", "starting_structure": "a calculated one from the Materials Project"}, "values": {"conductivity_W_per_m_K": 1.9, "isotopically_pure_conductivity_W_per_m_K": 1.9, "conductivity_in_100_nm_grains_W_per_m_K": 1.5, "frequency_below_which_heat_is_carried_in_100_nm_grains_cm-1": {"50%": 92, "90%": 168}, "percent_of_heat_by_the_lowest_three_branches_in_100_nm_grains": 42, "lattice_thermal_diffusivity_mm2_per_s": 1.3, "isochoric_heat_capacity_MJ_per_m3_K": 1.53, "heat_carriers": {"median_free_path_nm": 8.1, "median_speed_km_per_s": 2.7, "median_lifetime_ps": 2.9, "percent_of_heat_capacity_that_carries_half_the_heat": 1.3}, "frequency_below_which_heat_is_carried_cm-1": {"50%": 50, "90%": 155}, "percent_of_heat_by_frequency_cm-1": {"0 to 20": 18, "20 to 40": 21, "40 to 60": 14, "60 to 80": 4, "80 to 100": 8, "100 to 120": 8, "120 to 140": 10, "140 to 160": 7, "160 to 180": 3, "180 to 200": 1, "over 200": 5}, "percent_of_heat_by_branch": {"1": 32, "2": 17, "3": 8, "4": 3, "5": 4, "6": 1, "7 to 21": 34}, "modes_that_carry_the_most_heat": [{"branch": 2, "at": "q = (1/11, 0, 0)", "equivalent_wavevectors": 6, "frequency_cm-1": 15, "speed_km_per_s": 2.7, "lifetime_ps": 110, "percent_of_heat": 9.1}, {"branch": 1, "at": "q = (1/11, 0, 0)", "equivalent_wavevectors": 6, "frequency_cm-1": 15, "speed_km_per_s": 2.7, "lifetime_ps": 110, "percent_of_heat": 9.1}, {"branch": 1, "at": "q = (1/11, 1/11, 0)", "equivalent_wavevectors": 12, "frequency_cm-1": 21, "speed_km_per_s": 2.7, "lifetime_ps": 55, "percent_of_heat": 8.0}, {"branch": 1, "at": "q = (2/11, 1/11, 0)", "equivalent_wavevectors": 24, "frequency_cm-1": 32, "speed_km_per_s": 2.5, "lifetime_ps": 26, "percent_of_heat": 5.1}, {"branch": 3, "at": "q = (1/11, 1/11, 0)", "equivalent_wavevectors": 12, "frequency_cm-1": 39, "speed_km_per_s": 4.8, "lifetime_ps": 5.9, "percent_of_heat": 2.7}, {"branch": 1, "at": "q = (2/11, 0, 0)", "equivalent_wavevectors": 6, "frequency_cm-1": 28, "speed_km_per_s": 2.4, "lifetime_ps": 33, "percent_of_heat": 1.5}, {"branch": 2, "at": "q = (2/11, 0, 0)", "equivalent_wavevectors": 6, "frequency_cm-1": 28, "speed_km_per_s": 2.4, "lifetime_ps": 33, "percent_of_heat": 1.5}, {"branch": 2, "at": "q = (2/11, 1/11, 0)", "equivalent_wavevectors": 24, "frequency_cm-1": 40, "speed_km_per_s": 3.7, "lifetime_ps": 3.5, "percent_of_heat": 1.4}], "heat_capacity_weighted_anharmonic_linewidth_percent_of_frequency": 7.9, "that_linewidth_without_four_phonon_scattering_percent": 2.6, "cubic_forces_at_classical_thermal_displacements_percent_of_harmonic": 26, "four_phonon_percent_of_heat_carrying_phonons_scattering": 36, "tunnelling_percent_of_conductivity": 15}, "ground_state": {"method": "r²SCAN+rVV10", "program": "dft", "energy_above_hull_meV_per_atom": 0, "magnetic_order": "none"}, "notes_on_the_results": {"notes": ["The conductivity would be 64% higher without four-phonon scattering, and unchanged in the relaxation-time approximation.", "Our own correction for the longest sound waves, which phono3py's mesh samples poorly, gives 11% of the conductivity.", "The grains' walls are taken to scatter every phonon. The conductivity in grains includes 0.29 W/(m K) of tunnelling, which was calculated again with the walls' scattering added to the modes' widths.", "Tunnelling isn't calculated again for the mean values without four-phonon scattering and with one isotope of each element, but is held at 0.29 W/(m K).", "By the fitted force constants, the lowest optical mode at Γ is 72 cm⁻¹, with 84% of its kinetic energy on Cl and 11% on As; and the lowest mode of the waves that double the cell, at M, is 55 cm⁻¹, with 99% of its kinetic energy on Cl. A mode can be low because its atoms are heavy, so these shares needn't show which atom is held most loosely.", "At 600 K its phonons are strongly damped. Heat then also shifts their frequencies, which is left out, and can change the value by a third or more.", "A separate calculation of its harmonic spectrum, by frozen waves, found no imaginary mode at its own wavevectors."]}, "run_times": {"this_property": ["Drawing of randomly displaced supercells: 1 s on 4 vCPUs (AMD EPYC).", "r²SCAN+rVV10 single point, 44 runs: from 10 s (21 atoms, 6 k-points) to 21 s (35 atoms, 4 k-points) on 4 vCPUs (AMD EPYC), summing to 12 min.", "r²SCAN+rVV10 single point, 30 runs: from 5 s (35 atoms, 6 k-points) to 16 s (35 atoms, 12 k-points) on 16 vCPUs (AMD EPYC), summing to 4.5 min.", "r²SCAN DFPT permittivity and Born charges with their ground state (7 atoms, 5×5×5 k-mesh, further k-points of its own for the field's response): 20 s on 4 vCPUs (AMD EPYC).", "phono3py and FourPhonon, phonon Boltzmann transport with three-phonon scattering and randomly sampled four-phonon processes, after a fit of force constants to given forces (7 atoms, 1,331 three-phonon q-points): 67 s on 16 vCPUs (AMD EPYC).", "Together these used 2.3 vCPU-hours."]}}